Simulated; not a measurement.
{"formula": "NaTl2NpS4", "space_group": "P2/m", "property": "orbital make-up of the electronic states", "method": {"name": "r²SCAN+rVV10, with Löwdin's projections of the states", "program": "our DFT code", "known_error": "In our tests on 61 crystals, our DFT code and VASP agreed within 0.05 eV on a centre and 1 point on a share nine times in ten, but another choice of orbitals often changes a share by 10 to 60% of itself, and typically moves a centre by 0.1 eV, or by 0.3 for an early metal's d and 0.7 for a metal's p."}, "notes": ["Our DFT code projects the states on free atoms' orbitals, made orthogonal by Löwdin's method, and our own script averages over energy, so counts and shares are approximate.", "A shell's centre is the mean energy of the middle 80% of its filled states, over all its element's atoms, and its marks are the means around their 10% and 90% points. Its count includes its share of the bonds, so a formally empty shell has one too.", "Energies are from the valence-band top, and states are counted down to −12 eV, or −17 for Tl 6s, Tl 6p, Np 6d and S 3p. A shell may have gaps between its marks, so its centre is a mean and needn't be a level. Weight in a distant band can pull a mark far out, and the centre too.", "In reality the 5f states of Np are much changed by spin–orbit coupling and by correlation, which are left out, so their figures are only a rough guide.", "The shares of the highest filled and the lowest empty state are means over any states that are degenerate with them. Those within 0.3 eV can differ, since a flatter band nearby can outweigh that state.", "The rest of the states lies in shells that aren't named, such as most elements' outer s, or in no orbital, as between the atoms. Most metals' empty p shells aren't projected on, so their neighbours' counts and shares take in part of that weight.", "The d shell of Np is wide enough to take in part of the neighbours' states, so its weight in the filled states can be too high.", "These states are calculated without spin–orbit coupling, which would split Tl 6p.", "The remaining notes are on the crystal's structure and ground state.", "A partly filled 5f shell has several states in r²SCAN, and a calculation can end in one that is up to 0.1 eV per atom above the lowest, with another gap and another ranking of the magnetic orders.", "The ground state's moments on neptunium are the spins alone, without the orbital moments that spin–orbit coupling brings. The real moments on neptunium, and their order, may be quite different, or they may vanish.", "r²SCAN puts the filled 5f levels of neptunium too high and the empty ones too low, so the real gap may be much wider than r²SCAN's.", "r²SCAN+rVV10 can choose the wrong magnetic order, or give one to a crystal that really has none."], "caution": "The crystal's structure or ground state is in some doubt; see the notes after the results.", "structure": {"cell": {"a": 6.876, "b": 4.04, "c": 7.627, "beta": 106.96}, "sites": [["Na", "1a", 0, 0, 0], ["Tl", "1f", 0, 0.5, 0.5], ["Tl", "1g", 0.5, 0, 0.5], ["Np", "1e", 0.5, 0.5, 0], ["S", "2m", 0.2827, 0, 0.7993], ["S", "2n", 0.2696, 0.5, 0.2026]], "relaxed_in": "r²SCAN+rVV10", "starting_structure": "a calculated one from the Alexandria database"}, "values": {"filled_shells": {"Tl 6s": {"electrons_per_atom": 1.8, "centre_eV": -4.28, "lower_mark_eV": -5.9, "upper_mark_eV": -0.8}, "Tl 6p": {"electrons_per_atom": 0.9, "centre_eV": null, "lower_mark_eV": null, "upper_mark_eV": -1.6}, "Np 6d": {"electrons_per_atom": 2.5, "centre_eV": null, "lower_mark_eV": null, "upper_mark_eV": -1.4}, "Np 5f": {"electrons_per_atom": 3.9, "centre_eV": -1.19, "lower_mark_eV": -2.3, "upper_mark_eV": -0.5}, "S 3p": {"electrons_per_atom": 4.5, "centre_eV": -2.17, "lower_mark_eV": -3.9, "upper_mark_eV": -1.0}}, "shares_within_0.3_eV_of_the_valence_band_top_percent": {"Np 5f": 56, "S 3p": 31, "Tl 6s": 9, "Np 6d": 1, "Tl 6p": 1, "the rest": 2}, "shares_within_0.3_eV_of_the_conduction_band_bottom_percent": {"Np 5f": 63, "S 3p": 26, "Tl 6p": 6, "Tl 6s": 1, "the rest": 4}, "shares_of_the_highest_filled_state_percent": {"S 3p": 50, "Tl 6s": 24, "Np 5f": 23, "the rest": 2}, "shares_of_the_lowest_empty_state_percent": {"Np 5f": 57, "S 3p": 26, "Tl 6p": 12, "the rest": 5}, "other_spins_edge_below_the_valence_band_top_eV": 0.19, "other_spins_edge_above_the_conduction_band_bottom_eV": 1.03, "top_and_bottom_have_opposite_spins": true}, "ground_state": {"method": "r²SCAN+rVV10", "program": "our DFT code", "energy_above_hull_meV_per_atom": 75, "magnetic_order": "ferromagnetic", "kind_of_order_is_decided_in_this_method": false}, "notes_on_the_results": {"notes": ["Part of Tl 6p lies far down, among the s bands, which pull its lower mark down to −12.0 eV, and can pull its centre too, which comes out at −4.47 eV, so neither is given as a value.", "Part of Np 6d lies far down, among the s bands, which pull its lower mark down to −12.3 eV, and can pull its centre too, which comes out at −4.48 eV, so neither is given as a value.", "The remaining notes are on the crystal's structure and ground state.", "The magnetic order is undecided, since the states that were compared may fill their orbitals differently."]}, "run_times": {"this_property": ["Our DFT code, r²SCAN+rVV10 single point with density of states (8 atoms, 140 k-points, 1,008-point k-mesh for the density of states, spin-polarised): 2.1 min on 16 vCPUs (Intel Xeon)."]}}